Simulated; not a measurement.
{"formula": "Ca2RhPd3Sb4", "space_group": "P-4m2", "property": "optical response and colour of a metal", "method": {"name": "r²SCAN", "program": "dft", "known_error": "In our tests on 21 metals, its reflectance near 633 nm missed the measured one by 4 percentage points in the median, but by 19 to 28 in copper, TiN and AuAl₂, and in an earlier test by 38 in VN."}, "notes": ["The spectrum is that of independent particles, without local fields or spin–orbit coupling. The free electrons' damping isn't calculated, but taken as 0.1 eV. The transitions between bands are smeared by 0.1 eV, and their lifetimes, which would smooth peaks and dips, are left out.", "A reflectance is a flat surface's at normal incidence, and the colour is that of its mirror reflection in daylight. They and ε are means over polarisations. The film is free-standing and has that mean ε, and the sunlight is AM1.5G. The sphere is far smaller than the wavelength, and a value for a range is a mean over photon energy. The dip is the lowest clear local minimum from 390 to 750 nm, and its place is only rough.", "The lowest plasmon is taken as the first energy at which ε₁ rises through zero with an ε₂ under 2, or under 5 if that zero is sharp. The strongest peak of energy loss can lie far higher. Over 8 eV ε₁ often grazes zero, so the plasmon can be many eV wide, and another zero could have counted. Its energy hasn't been tested against measurement."], "values": {"unscreened_plasma_energy_of_free_electrons_eV": 4.01, "least_unscreened_plasma_energy_over_polarisations_eV": 2.3, "polarisation_of_plasmon_and_onset": "across c", "lowest_plasmon_eV": 13.65, "interband_onset_eV": null, "reflectance_percent": {"450 nm": 36, "550 nm": 46, "633 nm": 59, "650 nm": 61}, "permittivity_at_633_nm": {"ε1": -5.9, "ε2": 8.5}, "dip_in_reflectance": {"wavelength_nm": 490, "reflectance_percent": 30}, "interband_ε2": {"0.5 eV": 84, "0.75 eV": 48, "1 eV": 29, "1.25 eV": 20, "1.5 eV": 14, "2 eV": 8.1, "3 eV": 8.2, "5 eV": 7.6}, "plasmonic_quality_−ε1/ε2_at_633_nm": 0.7, "colour_CIELAB": {"L*": 74, "a*": 10, "b*": 14, "C*": 17}, "sunlight_absorbed_by_an_opaque_piece_percent": 40, "daylight_through_a_10_nm_film_percent": 50, "width_of_hyperbolic_range_eV": 0.0, "absorption_of_a_small_sphere_in_water_um2_per_um3": {"400 to 700 nm": 27, "700 to 1350 nm": 5.9}, "mean_interband_ε2_from_800_to_2500_nm": 36}, "structure": {"cell": {"a": 4.549, "c": 10.81}, "sites": [["Ca", "2g", 0, 0.5, 0.2372], ["Rh", "1a", 0, 0, 0], ["Pd", "1b", 0.5, 0.5, 0], ["Pd", "2g", 0, 0.5, 0.6359], ["Sb", "1c", 0.5, 0.5, 0.5], ["Sb", "1d", 0, 0, 0.5], ["Sb", "2g", 0, 0.5, 0.8753]], "relaxed_in": "r²SCAN", "starting_structure": "a calculated one from the Alexandria database"}, "ground_state": {"method": "r²SCAN", "program": "dft", "energy_above_hull_meV_per_atom": 79, "magnetic_order": "none"}, "notes_on_the_results": {"notes": ["The free electrons' plasma energy is 4.01 eV (4.6 across c and 2.3 along c). The plasmon is given for light polarised across c, where the crystal conducts best. That polarisation's ε₁ first rises through zero at 2.44 eV, but with an ε₂ of 5.2 that is too damped to count as a plasmon. The lowest zero that is sharp, or has little loss, is the plasmon at 13.65 eV.", "Up to 8 eV, the mean ε₂ of the transitions between bands has a local peak of 8.6 at 2.8 eV. For light polarised across c, the ε₂ of the transitions between bands is already over 1 at 0.3 eV, the lowest energy that is looked at, so no onset is given. A clear window, in which it stays under 1 just above the plasmon, is looked for only where the plasmon lies under 5 eV.", "Between 0.5 and 5 eV, a small sphere of it in water absorbs with its most prominent peak at 2.30 eV, where its cross-section for each volume is 38 μm² per μm³ and ε is −2.2 + 5.4i for the polarisation that absorbs most. By 5 eV that cross-section has risen further, to 57. The sphere's plasmon needs ε₁ near −3.5 and a small ε₂.", "From 6.04 eV to 6.83 eV, ε₁ is negative for one polarisation and positive for another, and that is the widest of several such stretches. But to count as hyperbolic it has to be larger in size than ε₂ in both, and no such range is 0.05 eV wide. Within that stretch it comes nearest at 6.36 eV, where ε is −0.56 + 4.8i across c and 0.58 + 5.0i along c."]}, "run_times": {"this_property": ["r²SCAN single point with independent-particle optics (10 atoms, 256 k-points, 128-point k-mesh for the optics, 172 bands, k·p interpolation between the k-points): 2.3 min on 4 vCPUs (AMD EPYC)."]}}